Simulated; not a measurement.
{"formula": "Cs2AgYF6", "space_group": "Fm-3m", "property": "refractive index and optical absorption", "method": {"name": "r²SCAN by independent particles, moved to HSE06's gap, without excitons, local fields, phonons or spin–orbit coupling", "program": "dft", "known_error": "In our tests on 54 crystals with direct gaps over 1.2 eV, it missed the refractive index measured below the gap by 3% on average, while Abbe numbers were about a quarter too high, and absorption near the edge was often only half the measured."}, "notes": ["The onsets rest on HSE06's gap, which is too narrow in such halides, and leave out excitons, which lower a real edge and so take back part of that error. In our tests on five, that gap lay from 1.5 eV under the measured edge of absorption to 0.3 above it.", "The remaining notes are on the crystal's structure and ground state.", "r²SCAN puts Cu's and Ag's filled d levels too high, so such a compound's gap is typically 1 to 2 eV too narrow, and can close."], "caution": "Some of these results are doubtful; see the notes after them.", "structure": {"cell": {"a": 9.222}, "sites": [["Cs", "8c", 0.25, 0.25, 0.25], ["Ag", "4a", 0, 0, 0], ["Y", "4b", 0.5, 0.5, 0.5], ["F", "24e", 0.2651, 0, 0]], "relaxed_in": "r²SCAN", "starting_structure": "a calculated one from the Materials Project"}, "values": {"refractive_index_at_long_wavelengths": 1.54, "electronic_permittivity": 2.36, "refractive_index_at_589_nm": 1.55, "abbe_number": 78, "onset_of_direct_absorption_at_1_per_μm_eV": 6.28, "onset_above_band_gap_eV": 0.97, "onset_of_direct_absorption_at_10_per_μm_eV": 8.47, "direct_absorption_at_589_nm_per_μm": 0, "efficiency_of_an_ideal_solar_cell_0.5_μm_thick_by_direct_absorption_percent": 0.0}, "ground_state": {"method": "r²SCAN", "program": "dft", "energy_above_hull_meV_per_atom": 3, "magnetic_order": "none"}, "notes_on_the_results": {"notes": ["Every transition is moved up by 1.45 eV, which makes the least direct gap 5.58 eV, as in HSE06. The band gap in HSE06 is 5.31 eV, and without phonons nothing is absorbed between the two.", "The transition across r²SCAN's least direct gap, at Γ, is forbidden or nearly so: its Kane energy 2|p|²/m is under 0.01 eV. The first transition at that point whose mean Kane energy is 1 eV or more lies 2.76 eV higher.", "Direct absorption that is under 1 per μm, but can still matter in a thick piece, begins at the least direct gap of 5.58 eV.", "Up to 13 eV, the mean ε₂, smoothed by 0.1 eV, has 5 peaks, of which the lowest in energy and the most prominent are 0.14 at 6.4 eV, 1.4 at 9.4 eV, 3.9 at 11.2 eV and 2.9 at 11.9 eV.", "Spin–orbit coupling, which is left out, narrows the band gap by 0.06 eV, and may move the onsets by as much."]}, "run_times": {"this_property": ["HSE06 single point with band energies (10 atoms, 3×3×3 k-mesh, bands at 3 k-points): 7 s on 16 vCPUs (AMD EPYC).", "r²SCAN single point with independent-particle optics (10 atoms, 5×5×5 k-mesh, 89 bands, k·p interpolation between the k-points): 50 s on 4 vCPUs (Intel Xeon).", "r²SCAN single point with independent-particle optics (10 atoms, 5×5×5 k-mesh, 1 k-point for the optics, 26 empty bands): 14 s on 4 vCPUs (Intel Xeon).", "Together these used 6.1 vCPU-minutes."]}}